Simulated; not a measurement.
{"formula": "Fr4AmO5", "space_group": "C2", "property": "electric field gradients and quadrupole couplings", "method": {"name": "r²SCAN", "program": "dft", "known_error": "In our tests on 74 crystals, none a known magnet or with a U, 83 quadrupole couplings lay typically 10% from the measured ones, but small ones can be far off, and in four salts with nearly degenerate d orbitals Fe's Mössbauer splittings were mostly 1.6 to 3 times too large."}, "notes": ["The gradients are for atoms at rest. Vzz is the tensor's principal value of largest size. A coupling is the size of eQVzz/h, for the isotope's tabulated quadrupole moment Q (Stone, IAEA, INDC(NDS)-0833, 2021). A site's number counts its element's sites in the structure's order.", "Spin–orbit coupling is left out, which can move the gradients at and beside Am. In our tests it moved some heavy elements' by next to nothing, and Bi's in Bi₂Se₃ by over half.", "We haven't compared a gradient at Fr1 and Fr2 with measurement, so the known error doesn't cover it.", "The gradients are those of the magnetic state, whose order, uneven filling of the orbitals or slight distortion can give a site a gradient or an asymmetry that the structure's symmetry forbids. Where it makes a site's atoms differ, the largest is given. An NQR line leaves out the hyperfine field of that order, which would split it.", "The remaining notes are on the crystal's structure and ground state.", "Nearly all the compounds of Am and Fr from which the hull is built are copies of like elements' compounds, so a missing competing phase is likelier than usual.", "A partly filled 5f shell has several states in r²SCAN, and a calculation can end in one that is up to 0.1 eV per atom above the lowest, with another gap and another ranking of the magnetic orders. An order of the 5f electrons can distort a crystal far more here than it really does: in our tests it strained a cubic one by 3.5%. In our tests against measurement, r²SCAN bound trivalent americium too weakly, by about 0.8 eV for each Am atom, and tetravalent by 0.4. So it can make americium divalent where it really isn't.", "The ground state's moments on americium are the spins alone, without the orbital moments that spin–orbit coupling brings. In trivalent americium, the usual kind, the orbital moment cancels the spin, so americium may really have no moment.", "r²SCAN puts the filled 5f levels of americium too high and the empty ones too low, so the real gap may be much wider than r²SCAN's, as it was by 1.5 to 2 eV in our tests of three dioxides.", "r²SCAN can choose the wrong magnetic order, or give one to a crystal that really has none."], "caution": "Some of these results are doubtful; see the notes after them.", "structure": {"cell": {"a": 12.85, "b": 6.18, "c": 9.096, "beta": 134.14}, "sites": [["Fr", "4c", 0.0958, 0, 0.7994], ["Fr", "4c", 0.2027, 0.5139, 0.6041], ["Am", "2a", 0, 0.482, 0], ["O", "2a", 0, 0.1458, 0], ["O", "4c", 0.0723, 0.4876, 0.8685], ["O", "4c", 0.2057, 0.5393, 0.2778]], "relaxed_in": "r²SCAN", "starting_structure": "a guess, made by putting other elements into another crystal's structure, with its cell estimated from like compounds, by learned potentials and a fit to DFT's volumes"}, "values": {"sites": {"Fr1": {"Vzz_1e21_V_per_m2": -30.5, "asymmetry": 0.61}, "Fr2": {"Vzz_1e21_V_per_m2": -24.9, "asymmetry": 1.0}, "Am": {"Vzz_1e21_V_per_m2": null}, "O1": {"Vzz_1e21_V_per_m2": -4.2, "asymmetry": 0.95, "Vzz_axis": "at 90° to its shortest bond (to Am)", "isotope": "17O", "quadrupole_coupling_size_MHz": 2.6, "highest_NQR_line_MHz": 0.694}, "O2": {"Vzz_1e21_V_per_m2": 5.07, "asymmetry": 0.71, "Vzz_axis": "towards a neighbouring Am", "isotope": "17O", "quadrupole_coupling_size_MHz": 3.14, "highest_NQR_line_MHz": 0.871}, "O3": {"Vzz_1e21_V_per_m2": -5.71, "asymmetry": 0.79, "Vzz_axis": "at 90° to its shortest bond (to Am)", "isotope": "17O", "quadrupole_coupling_size_MHz": 3.53, "highest_NQR_line_MHz": 0.968}}}, "ground_state": {"method": "r²SCAN", "program": "dft", "energy_above_hull_meV_per_atom": 22, "magnetic_order": "antiferromagnetic", "kind_of_order_is_decided_in_this_method": false}, "notes_on_the_results": {"notes": ["In 10²¹ V/m², Vzz comes out as −51.5 (asymmetry 0.75) at Am. That isn't given as a value, since the f shell may be partly filled, and this calculation can't be relied on for which of its orbitals are filled.", "By Löwdin's projections, O1's p orbital along the axis of Vzz holds 1.76 electrons, and the two across it 1.64 each on average; O2's p orbital along the axis of Vzz holds 1.52 electrons, and the two across it 1.66 each on average; O3's p orbital along the axis of Vzz holds 1.76 electrons, and the two across it 1.61 each on average. These counts move charge from anions to cations, so they compare only between sites with like neighbours, and to about 0.03 electron. In our tests an imbalance of under 0.2 electron followed the gradient poorly.", "Where the asymmetry is near 1, Vzz's sign and axis say little.", "The remaining notes are on the crystal's structure and ground state.", "The crystal's relaxation began in space group I4 with 10 atoms in the primitive cell, and didn't keep that symmetry.", "The crystal lies 22 meV per atom above another structure of this formula, one built by analogy with a form of K₄UO₅, in space group P-1.", "The magnetic order is undecided, since the lowest states are too close to rank with confidence."]}, "run_times": {"this_property": ["r²SCAN single point with electric field gradients (20 atoms, 84 k-points, spin-polarised): 2.6 min on 16 vCPUs (Intel Xeon).", "r²SCAN single point (20 atoms, 84 k-points, spin-polarised): 77 s on 16 vCPUs (AMD EPYC).", "Together these used 62 vCPU-minutes."]}}